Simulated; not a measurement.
{"material": "RuO₂ on ZnS(110)", "family": "semiconductors under one contact", "design": {"semiconductor": "ZnS", "face": "(110)", "contact": "RuO2"}, "name": "RuO₂ on ZnS(110)", "semiconductor": "ZnS", "semiconductor_face": "(110)", "contact": "RuO2", "contact_structure": "rutile type", "contact_space_group": "P4_2/mnm", "spin": "none, so any magnetic order is left out", "terminating_element": null, "segregated_element": null, "method": "Periodic cells of alternating semiconductor and contact, each with two interfaces and its own orientation of the contact, which takes the strain. The learned potential PET-MAD chose each cell's endings and arrangement. Our DFT code then relaxed all but the semiconductor's middle in r²SCAN (PAW, 480 eV). A barrier joins r²SCAN's Fermi level to the bulk's HSE06 band edges through the electrostatic potential in that middle, with spin–orbit coupling in the valence edge. It and the interface energy are means of the cell's two interfaces. The interface energy is against the bulk semiconductor and the strained contact, whose strain energy is the learned potential's, at the chemical potentials given, which are in the middle of any range that is left free, and against the pure element for any added atoms. That with no reservoir has each cell at the potentials that favour it least, of those that the two crystals allow. A relaxation has settled once its forces are under 0.12 eV/Å and the next step promises under 0.03 eV, or once they are under 0.35 eV/Å and two steps have gained under 0.03 eV.", "check_against_measurements": {"summary": "The calculated electron barriers were compared with 84 published values, for cleanly laid metals and a few silicides on 16 semiconductors, and their difference between two semiconductors under one contact was 0.42 eV off (root mean square), or 0.38 eV without two partly finished cases. Diamond, SiC, GaN and ZnO were then set aside, as their barriers had been 0.6 to 1.2 eV off in separate checks of changing the contact, and on the other eleven it was 0.30 eV off, against 0.58 eV for predicting none, with barriers that were 0.16 eV too low on average, and nearly 0.4 eV on ZnS, ZnTe and CdTe. The difference between two contacts on one III–V crystal was worse than predicting none, and so was that between two nitrides or other such compounds on Si or Ge. On Ge, counting a later comparison, six of the seven contacts that were calculated under 0.35 eV measure 0.49 to 0.60. The ordered alloys, InAs, GaSb, AlSb, AlP, BP, BAs, BeTe, CdSe, the polar faces of CdS, compound contacts on any of these but Si and Ge, hole barriers, interface energies and the effect of changing the face are unchecked.", "properties": {"electron barrier": {"bar": "missed, with an error in a change of 0.42 eV, against a bar of 0.40 and 1.50 for predicting no change, once two partly finished cases are counted", "least_change_taken_as_resolved": "0.45 eV"}}, "failed": {"a barrier's change between two contacts on one III–V crystal": "an error in a change of 0.22 eV, against a bar of 0.40 and 0.17 for predicting no change", "a barrier's change between two nitrides or other such compounds on Si or Ge": "an error in a change of 0.36 eV, against a bar of 0.40 and 0.26 for predicting no change"}}, "notes": ["with one cell, the barrier is that of the arrangement found, and another search could give a different one", "every interface is clean and at 0 K; the search lets the outer 3 to 4 Å of each crystal mix, which for a reactive metal can take up most or all of the contact, as that may be only 11 Å thick", "the search is short and can miss the lowest arrangement, and the barriers have no image lowering or band bending", "the k-mesh is shifted to leave out the zone's centre, so states at a band's very edge aren't sampled; a negative barrier means that the Fermi level lies in the band, and its size is rough", "VASP supplied the band edges' small steps from the k-mesh to the true extrema, and the spin–orbit shift"], "electron_barrier_eV": 1.97, "hole_barrier_eV": 1.39, "hse06_band_gap_eV": 3.36, "interface_energy_J_per_m2": 0.12, "interface_energy_with_no_reservoir_J_per_m2": 1.9, "values_are": "means over the cells", "cells_without_a_result": 0, "barrier_standard_error_eV": 0.34, "barrier_standard_error_is": "from the difference between a cell's two interfaces", "chemical_potentials_against_the_elements_eV": {"Zn": -0.98, "S": -0.98, "Ru": -1.77, "O": -0.89}, "cells": [{"contact_face": "(100)", "contact_strains_percent": [0.1, -1.8], "area_angstrom2": 41.1, "formula": "O43Ru18S23Zn26", "electron_barrier_eV": 1.97, "hole_barrier_eV": 1.39, "interface_energy_J_per_m2": 0.12, "rough_electron_barriers_at_the_semiconductors_upper_and_lower_faces_from_the_field_in_its_middle_eV": [2.31, 1.63], "depth_of_the_deepest_atom_whose_bonding_differs_from_the_bulks_angstrom": 3.7, "k_mesh": [6, 4, 1], "largest_force_eV_per_angstrom": 0.046, "relaxation_settled": true, "thickest_mixed_layer_angstrom": 1.3, "contact_atoms": 61, "contact_atoms_over_3.6_angstrom_from_the_semiconductors": 35, "structure_from_the_learned_potential": {"lattice_angstrom": [[0.0, 5.388, 0.0], [-7.62, 0.0, 0.0], [0.549, -2.718, 38.922]], "species": ["O", "O", "O", "O", "O", "O", "Ru", "Ru", "Ru", "O", "O", "O", "O", "O", "O", "S", "Zn", "O", "S", "S", "Zn", "Zn", "Zn", "Zn", "S", "S", "S", "S", "Zn", "Zn", "S", "S", "Zn", "Zn", "S", "S", "Zn", "Zn", "S", "S", "Zn", "Zn", "S", "S", "Zn", "Zn", "S", "S", "Zn", "Zn", "S", "S", "Zn", "Zn", "S", "S", "Zn", "Zn", "Zn", "S", "S", "Zn", "Zn", "Zn", "O", "O", "O", "Zn", "O", "O", "O", "Ru", "Ru", "Ru", "O", "O", "O", "O", "O", "O", "Ru", "Ru", "Ru", "O", "O", "O", "O", "O", "O", "Ru", "Ru", "Ru", "O", "O", "O", "O", "O", "O", "Ru", "Ru", "Ru", "O", "O", "O", "O", "O", "O", "Ru", "Ru", "Ru"], "cartesian_positions_angstrom": [[-5.037, 3.366, -15.594], [-7.591, 1.56, -15.555], [-2.473, 5.13, -15.519], [-5.043, 0.682, -15.02], [-2.497, 2.472, -14.913], [-7.572, 4.235, -14.896], [-4.371, 2.294, -14.198], [-6.813, 0.584, -14.138], [-1.654, 4.106, -14.062], [-6.056, 2.137, -13.404], [-3.744, 4.138, -13.371], [-0.901, 0.389, -13.215], [-3.729, 0.977, -12.49], [-1.398, 3.314, -12.463], [-5.801, 5.01, -12.463], [-4.35, 5.002, -12.3], [-1.706, 1.54, -11.932], [-3.955, 4.458, -11.002], [-5.74, 1.519, -9.617], [-1.9, 1.294, -9.627], [-3.939, 5.559, -9.306], [-7.529, 0.317, -9.101], [-1.917, 2.728, -7.718], [-5.698, 2.674, -7.65], [-3.815, 4.046, -7.592], [-7.616, 4.029, -7.588], [-5.717, 1.349, -5.715], [-1.904, 1.379, -5.77], [-3.799, 0.013, -5.69], [-0.012, 0.015, -5.682], [-3.81, 4.041, -3.81], [0.0, 4.041, -3.81], [-1.905, 2.694, -3.81], [-5.715, 2.694, -3.81], [-1.905, 1.347, -1.905], [-5.715, 1.347, -1.905], [0.0, 0.0, -1.905], [-3.81, 0.0, -1.905], [0.0, 4.041, 0.0], [-3.81, 4.041, 0.0], [-5.715, 2.694, 0.0], [-1.905, 2.694, 0.0], [-5.715, 1.347, 1.905], [-1.905, 1.347, 1.905], [-3.81, 0.0, 1.905], [0.0, 0.0, 1.905], [-3.81, 4.041, 3.81], [0.0, 4.041, 3.81], [-1.905, 2.694, 3.81], [-5.715, 2.694, 3.81], [-1.904, 1.354, 5.693], [-5.715, 1.318, 5.684], [-0.013, -0.032, 5.786], [-3.794, -0.013, 5.718], [-7.584, 4.121, 7.761], [-3.829, 4.003, 7.636], [-5.812, 2.726, 7.519], [-1.782, 2.754, 7.579], [-3.886, 0.425, 9.076], [-1.74, 1.081, 9.224], [-5.854, 1.46, 9.477], [-7.552, 5.202, 10.378], [-1.594, 2.056, 11.26], [-6.163, 2.926, 11.217], [-0.432, 3.505, 11.461], [-5.819, 4.815, 11.653], [-3.281, 1.463, 11.824], [-4.051, 5.18, 12.065], [-0.54, 0.56, 12.353], [-2.845, 3.882, 12.558], [-5.615, 2.057, 12.801], [-1.089, 4.242, 13.327], [-6.451, 0.44, 13.392], [-3.725, 2.29, 13.486], [-4.509, 0.552, 14.203], [-1.899, 2.496, 14.214], [-6.99, 4.174, 14.264], [-1.922, 5.167, 14.836], [-7.053, 1.502, 14.894], [-4.454, 3.299, 14.918], [-1.199, 1.392, 15.693], [-6.258, 3.133, 15.721], [-3.718, 4.943, 15.709], [-5.493, 4.764, 16.558], [-2.976, 1.197, 16.542], [-0.423, 2.985, 16.565], [-0.439, 0.294, 17.13], [-5.504, 2.074, 17.143], [-2.956, 3.881, 17.136], [-6.272, 0.462, 17.976], [-3.725, 2.262, 17.982], [-1.187, 4.066, 17.982], [-7.033, 4.243, 18.836], [-4.494, 0.65, 18.832], [-1.95, 2.45, 18.836], [-7.031, 1.547, 19.397], [-4.491, 3.341, 19.403], [-1.951, 5.143, 19.401], [-1.184, 1.369, 20.255], [-6.271, 3.159, 20.255], [-3.728, 4.957, 20.249], [-5.505, 4.774, 21.092], [-2.953, 1.18, 21.1], [-0.427, 2.981, 21.113], [-0.43, 0.289, 21.681], [-5.507, 2.077, 21.673], [-2.957, 3.883, 21.679], [-6.274, 0.457, 22.513], [-3.706, 2.26, 22.513], [-1.198, 4.068, 22.548]]}, "structure_relaxed_in_r2scan": {"lattice_angstrom": [[0.0, 5.388, 0.0], [-7.62, 0.0, 0.0], [0.571, -2.715, 38.928]], "species": ["O", "O", "O", "O", "O", "O", "Ru", "Ru", "Ru", "O", "O", "O", "O", "O", "O", "S", "Zn", "O", "S", "S", "Zn", "Zn", "Zn", "Zn", "S", "S", "S", "S", "Zn", "Zn", "S", "S", "Zn", "Zn", "S", "S", "Zn", "Zn", "S", "S", "Zn", "Zn", "S", "S", "Zn", "Zn", "S", "S", "Zn", "Zn", "S", "S", "Zn", "Zn", "S", "S", "Zn", "Zn", "Zn", "S", "S", "Zn", "Zn", "Zn", "O", "O", "O", "Zn", "O", "O", "O", "Ru", "Ru", "Ru", "O", "O", "O", "O", "O", "O", "Ru", "Ru", "Ru", "O", "O", "O", "O", "O", "O", "Ru", "Ru", "Ru", "O", "O", "O", "O", "O", "O", "Ru", "Ru", "Ru", "O", "O", "O", "O", "O", "O", "Ru", "Ru", "Ru"], "cartesian_positions_angstrom": [[-5.071, 3.377, -15.581], [-7.617, 1.563, -15.555], [-2.502, 5.127, -15.512], [-5.083, 0.691, -15.024], [-2.518, 2.468, -14.923], [-7.597, 4.23, -14.924], [-4.398, 2.306, -14.2], [-6.839, 0.577, -14.159], [-1.677, 4.106, -14.079], [-6.074, 2.109, -13.38], [-3.702, 4.098, -13.333], [-0.911, 0.358, -13.221], [-3.72, 0.966, -12.501], [-1.294, 3.229, -12.553], [-5.779, 4.977, -12.488], [-4.334, 4.991, -12.296], [-1.714, 1.514, -11.933], [-3.948, 4.471, -10.986], [-5.727, 1.53, -9.618], [-1.886, 1.308, -9.621], [-3.923, 5.578, -9.298], [-7.511, 0.314, -9.113], [-1.913, 2.745, -7.715], [-5.691, 2.679, -7.647], [-3.811, 4.054, -7.591], [-7.607, 4.035, -7.59], [-5.713, 1.351, -5.714], [-1.902, 1.382, -5.77], [-3.797, 0.018, -5.687], [-0.009, 0.019, -5.68], [-3.81, 4.041, -3.81], [0.0, 4.041, -3.81], [-1.905, 2.694, -3.81], [-5.715, 2.694, -3.81], [-1.905, 1.347, -1.905], [-5.715, 1.347, -1.905], [0.0, 0.0, -1.905], [-3.81, 0.0, -1.905], [0.0, 4.041, 0.0], [-3.81, 4.041, 0.0], [-5.715, 2.694, 0.0], [-1.905, 2.694, 0.0], [-5.715, 1.347, 1.905], [-1.905, 1.347, 1.905], [-3.81, 0.0, 1.905], [0.0, 0.0, 1.905], [-3.81, 4.041, 3.81], [0.0, 4.041, 3.81], [-1.905, 2.694, 3.81], [-5.715, 2.694, 3.81], [-1.9, 1.35, 5.692], [-5.71, 1.315, 5.683], [-0.009, -0.031, 5.783], [-3.791, -0.013, 5.712], [-7.584, 4.111, 7.745], [-3.823, 3.989, 7.622], [-5.815, 2.721, 7.515], [-1.78, 2.744, 7.582], [-3.879, 0.4, 9.062], [-1.747, 1.084, 9.24], [-5.838, 1.45, 9.476], [-7.531, 5.185, 10.363], [-1.58, 2.059, 11.281], [-6.181, 2.912, 11.224], [-0.432, 3.516, 11.45], [-5.817, 4.787, 11.654], [-3.189, 1.375, 11.937], [-4.048, 5.138, 11.967], [-0.522, 0.576, 12.356], [-2.864, 3.853, 12.576], [-5.573, 2.043, 12.782], [-1.08, 4.259, 13.342], [-6.458, 0.435, 13.414], [-3.735, 2.285, 13.513], [-4.523, 0.592, 14.255], [-1.903, 2.503, 14.228], [-6.993, 4.166, 14.28], [-1.933, 5.177, 14.84], [-7.06, 1.513, 14.894], [-4.464, 3.316, 14.913], [-1.203, 1.399, 15.692], [-6.258, 3.136, 15.739], [-3.722, 4.955, 15.713], [-5.51, 4.782, 16.57], [-2.983, 1.223, 16.542], [-0.435, 2.991, 16.577], [-0.449, 0.306, 17.124], [-5.513, 2.092, 17.145], [-2.966, 3.904, 17.137], [-6.28, 0.477, 17.99], [-3.732, 2.276, 17.994], [-1.196, 4.076, 17.988], [-7.04, 4.247, 18.845], [-4.496, 0.647, 18.839], [-1.951, 2.454, 18.842], [-7.036, 1.552, 19.402], [-4.494, 3.344, 19.405], [-1.958, 5.149, 19.401], [-1.196, 1.381, 20.257], [-6.277, 3.171, 20.256], [-3.736, 4.966, 20.256], [-5.511, 4.788, 21.105], [-2.97, 1.194, 21.111], [-0.442, 2.991, 21.126], [-0.439, 0.299, 21.677], [-5.516, 2.089, 21.676], [-2.967, 3.896, 21.677], [-6.283, 0.464, 22.514], [-3.714, 2.273, 22.524], [-1.202, 4.071, 22.553]]}}], "notes_on_the_results": {"notes": ["the search could add or remove atoms at the chemical potentials given, as if from a reservoir, and the interface energy includes what that gained; had the two crystals been their only source, with pure elements left over, the same cells would give 1.90 J/m², or less if those elements reacted in turn", "the calculated gap is 0.2 to 0.4 eV narrower than the measured one"]}, "run_times": ["structure search with the learned potential PET-MAD, 3 runs (110 to 160 atoms): 453 to 783 s each on 16 vCPUs (AMD EPYC, Intel Xeon).", "r²SCAN relaxation in our DFT code (110 atoms): 128 s on 16 vCPUs (AMD EPYC).", "r²SCAN single point in our DFT code (110 atoms): 285 s on 16 vCPUs (AMD EPYC)."]}